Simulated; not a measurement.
{"kind": "the pinning of a ferroelectric domain wall by a point defect", "material": "PbTiO₃", "phase": "the tetragonal perovskite (P4mm), whose non-polar parent is cubic", "condition": "a bulk crystal with a and b held at SrTiO₃'s measured lattice constant (doi:10.1007/s002690000103) and c relaxed, as in an epitaxial film", "wall": "180° wall on (100)", "defect": "a vacancy of O, with a charge of +2", "site": "at (0.5, 0, 0.5) of the non-polar parent's cell", "method": "Plane-wave PAW DFT at 0 K, with no applied field and no zero-point energy, in our DFT code, whose builds are named with the runs below. The main method is r²SCAN+rVV10, on whose forces the structures were relaxed. The periodic cell has 180 sites and two walls, and is 35 Å long. Its vectors are held at the clean cell's, midway through a step. The defect repeats every 7.8 Å along the wall, one to 65 Å², and every energy is for that area. A uniform background balances its charge, with no correction. Its images make a charged sheet, whose field can attract a wall that is more polarisable than a domain. One wall was put at 4 places, 3.9 Å apart. At each, the defect began on its own site, wherever the switching had carried that, and its diffusion wasn't searched. Deep in a domain the defect lies 9.8 Å or more from either wall. Each time DFT relaxed it, the learned potential PET-MAD then relaxed 11 shaken copies, and DFT tried the lowest other forms that it found, and those from the wall's other places, if any. A wall's stated distance leaves out any slide or lean of under a fifth of a step. At its lowest place, the host's moves and any empty site count from a clean cell whose wall lies only about there, which can shift them by 0.1 Å or more. A climbing elastic band joins each place to the next. It began on the clean wall's path, and on another too where PET-MAD found a lower one from other orders of the moving rows. The wall was held flat, so that all the rows of atoms in one plane reverse together, and PET-MAD proposed the band's steps. A wall that moves row by row meets lower barriers. The values in r²SCAN, PBEsol, LDA and HSE06 are single points on the main method's structures, which tend to agree better than separate relaxations would. In one test such points' barriers in the LDA and HSE06 changed by 15 mJ/m² with the cell's length, or about a fifth of a typical 180° wall's. Our DFT code's energies are on a shifted 3×3×1 k-mesh, where the relaxations and the images of the bands had 2×2×1, at a cutoff of 540 eV (510 in HSE06). Its search for lower electronic states was on for each of those points, which were closed shells, without spin.", "numerical_checks": "For 55 cases in AlN, GaN and ZnO, a cell of 1.5 or 2 times the area, with longer columns, changed 54 bindings by 0.012 eV on average (7% of their mean size, and 0.15 eV at most, though some under 0.04 eV rose by half or more), and one by 0.22 eV, or 46% (GaN's N vacancy with a charge of +3, which took another form in the wider cell). But the barrier through the defect, less the clean wall's, fell in 46 of the 47 that have one, on average by about 100% of its mean size, and in nine enough to change its sign. For three defects in PbTiO₃, at 2.25 times the area, those two changes were 27% and 87%. For six at HfO₂'s Pbca wall, at twice the area, they were 7% and 104%, and for a charged vacancy the second changed sign. At another of HfO₂'s (010) walls three bindings fell by 8 to 38%, most for a charged vacancy that had held the wall partway through a step. So barriers, and such bindings, hold only for the cell that is named. Other walls of fluorites, and the niobates, hadn't been compared so. In 16 cases VASP's bindings on the same structures differed by 4% on average. Three times as many shaken copies changed none of 15 defects in AlN, HfO₂ and PbTiO₃ by over 1 meV, but shakes can miss a lower form altogether. Only fluorites can have had such starts, and the method says if they did. ", "series": ["The 180° wall on (100), in PbTiO₃, a bulk crystal with a and b held at SrTiO₃'s measured lattice constant (doi:10.1007/s002690000103) and c relaxed, as in an epitaxial film, with a defect at (0.5, 0, 0.5) of the non-polar parent's cell, in a supercell of 180 sites, changing the defect"], "lab_check": "No measured barrier or binding energy was found, nor any directly measured wall energy, so those are unchecked. The check on walls' widths was missed. In the main method PbTiO₃'s 90° wall has a width 2ξ of 3.5 Å, against 10 to 15 Å imaged at room temperature (65 to 77% less), and its energy of 70 mJ/m² is 40% above an estimate from those images (both as quoted in arXiv:cond-mat/0109257). Its 180° wall on SrTiO₃'s lattice goes from −90% to +90% in 1.4 cells, against 2 to 3 (arXiv:2209.01912). BaTiO₃'s 90° wall couldn't be compared, since its unstrained tetragonal phase is unstable at 0 K. PbTiO₃'s c/a is 1.086 in the main method and 1.167 in plain r²SCAN, against 1.064 at room temperature (2 and 10% more; doi:10.1107/S2052520616005114). Fe paired with an oxygen vacancy pins walls more than Nb does, as the hardening of PZT suggests (PMC5458888).", "frame": "The wall lies in the xy plane, with the domain A above it and B below, and a step moves it upwards, so that B grows. From the non-polar parent, A's cations are shifted against its anions towards +x, and B's towards −x, and at a 90° wall both towards +z as well. A row is a line of atoms along x.", "meanings": "The binding energy is how far the lowest of the wall's places lies below the defect deep in the domain that it prefers. It's about zero or negative for a defect that repels the wall. The highest climb is the largest rise from any place to a later one as the wall passes, where steps beyond those calculated are taken to have the clean barrier.", "binding_energy_eV": {"r²SCAN+rVV10": 0.233, "r²SCAN": 0.234, "PBEsol": 0.219, "LDA": 0.224, "HSE06": 0.236}, "energy_deep_in_B_less_that_deep_in_A_eV": {"r²SCAN+rVV10": 0.001, "r²SCAN": 0.001, "PBEsol": 0.001, "LDA": 0.003, "HSE06": 0.002}, "clean_wall's_barrier_eV": {"r²SCAN+rVV10": 0.335, "r²SCAN": 0.349, "PBEsol": 0.336, "LDA": 0.379, "HSE06": 0.417}, "barrier_of_the_step_through_the_defect_upwards_and_downwards_eV": {"r²SCAN+rVV10": [0.43, 0.43], "r²SCAN": [0.447, 0.447], "PBEsol": [0.427, 0.427], "LDA": [0.485, 0.483], "HSE06": [0.557, 0.556]}, "highest_climb_to_pass_the_defect_upwards_and_downwards_eV": {"r²SCAN+rVV10": [0.568, 0.567], "r²SCAN": [0.584, 0.583], "PBEsol": [0.556, 0.555], "LDA": [0.606, 0.603], "HSE06": [0.655, 0.653]}, "agreement": "The methods agree on the sign of the defect's binding energy to the wall, and span 7% of the largest value. The methods agree on the sign of the barrier of the step through the defect, as the mean of its two directions, less the clean wall's, and span 35% of the largest value. The methods agree on the sign of the highest climb to pass the defect, in the harder direction, less the clean wall's barrier, and span 8% of the largest value.", "as_the_wall_passes": {"states": ["defect deep in A", "wall 5.9 Å below the defect", "top of band 1", "wall 2.0 Å below the defect", "top of band 2", "wall 2.0 Å above the defect", "top of band 3", "wall 5.9 Å above the defect", "defect deep in B"], "energies_eV": {"r²SCAN+rVV10": [0.0, -0.076, 0.115, -0.233, 0.198, -0.232, 0.116, -0.075, 0.001], "r²SCAN": [0.0, -0.076, 0.126, -0.234, 0.213, -0.234, 0.127, -0.075, 0.001], "PBEsol": [0.0, -0.071, 0.122, -0.219, 0.208, -0.219, 0.123, -0.07, 0.001], "LDA": [0.0, -0.077, 0.143, -0.224, 0.26, -0.223, 0.146, -0.074, 0.003], "HSE06": [0.0, -0.077, 0.189, -0.236, 0.321, -0.234, 0.19, -0.075, 0.002]}}, "in_r²SCAN+rVV10": {"clean_wall_energy_mJ_per_m2": 177, "single_domain": {"lattice_Å": {"a": 3.905, "c": 4.133}, "tensile_stress_GPa": {"a": 1.4, "c": 0.0}, "change_of_polarisation_as_the_wall_passes_by_Berry_phases_µC_per_cm2": 180.6}, "deep_in_A": {"a vacancy of O": {"distances_of_the_nearest_counter_ions_from_the_empty_site_Å": [2.1, 2.11, 2.77, 2.78, 3.13, 3.14]}, "furthest_move_of_a_host_atom": "Pb, by 0.27 Å"}, "deep_in_B": {"a vacancy of O": {"distances_of_the_nearest_counter_ions_from_the_empty_site_Å": [2.1, 2.11, 2.77, 2.78, 3.14, 3.14]}, "furthest_move_of_a_host_atom": "Pb, by 0.27 Å"}, "at_the_lowest_of_the_wall's_places": {"a vacancy of O": {"distances_of_the_nearest_counter_ions_from_the_empty_site_Å": [2.09, 2.12, 2.75, 2.89, 2.9, 3.13]}, "furthest_move_of_a_host_atom": "O, by 0.44 Å"}}, "from_the_last_filled_level_to_the_first_empty_one_on_the_k-mesh_deep_in_A_deep_in_B_and_at_the_lowest_place_eV": {"r²SCAN+rVV10": [2.44, 2.44, 2.41], "HSE06": [3.25, 3.24, 3.27], "with_the_walls_and_no_defect": {"r²SCAN+rVV10": 2.45, "HSE06": 3.34}}, "structure_in_r²SCAN+rVV10": {"about": "The atoms within 3.9 Å of the defect at the lowest of the wall's places, in Å from it.", "atoms": ["Ti 0.214 -2.084 -0.025", "Ti 0.210 2.112 -0.023", "O 0.064 -1.596 -1.852", "O 0.066 1.610 -1.853", "O -0.019 -1.734 1.850", "O -0.019 1.761 1.850", "O -1.982 -1.840 -0.005", "O 2.006 -1.821 -0.039", "O 1.999 1.834 -0.037", "O -1.980 1.864 -0.008", "Pb -1.771 0.017 2.107", "Pb -1.988 0.034 -2.103", "Pb 2.142 0.035 -1.955", "Pb 2.490 0.019 1.898", "O 0.094 -3.892 -0.086"]}, "run_times": ["r²SCAN+rVV10 relaxation of the unit cell in our DFT code, with starts or steps proposed by the learned potential PET-MAD, and its Berry phases, 2 runs (5 atoms): 31 to 37 s each on 8 vCPUs (AMD EPYC).", "r²SCAN+rVV10 relaxations and elastic bands of a clean wall in our DFT code, with starts or steps proposed by the learned potential PET-MAD (45 atoms): 1,074 s on 8 vCPUs (AMD EPYC).", "r²SCAN+rVV10 single points in our DFT code, with a search for lower electronic states (45 atoms): 263 s on 8 vCPUs (AMD EPYC).", "r²SCAN+rVV10 relaxations and elastic bands of the clean wall in the defect's cell, in our DFT code, with starts or steps proposed by the learned potential PET-MAD (180 atoms): 1,959 s on 16 vCPUs (AMD EPYC).", "r²SCAN+rVV10 relaxations of the defect with the wall at one place, in our DFT code, with starts or steps proposed by the learned potential PET-MAD, 6 runs (179 atoms): 462 to 554 s each on 8 vCPUs (AMD EPYC).", "r²SCAN+rVV10 relaxations in our DFT code, where the defect's forms at the wall's places differed, from each other's (179 atoms): 825 s on 8 vCPUs (AMD EPYC).", "r²SCAN+rVV10 elastic bands of one step of the wall, in our DFT code, with starts or steps proposed by the learned potential PET-MAD, 3 runs (179 atoms): 854 to 1,120 s each on 16 vCPUs (AMD EPYC).", "r²SCAN+rVV10 single points in our DFT code, with a search for lower electronic states, 2 runs (179 to 180 atoms): 2,057 to 4,669 s each on 16 vCPUs (AMD EPYC, Intel Xeon Platinum 8488C).", "r²SCAN single points in our DFT code, with a search for lower electronic states, 2 runs (179 to 180 atoms): 1,977 to 3,503 s each on 16 vCPUs (AMD EPYC, AMD EPYC 9755).", "PBEsol single points in our DFT code, with a search for lower electronic states, 2 runs (179 to 180 atoms): 1,109 to 1,201 s each on 16 vCPUs (AMD EPYC 9755, Intel Xeon).", "LDA single points in our DFT code, with a search for lower electronic states, 2 runs (179 to 180 atoms): 327 to 1,352 s each on 16 vCPUs (AMD EPYC, AMD EPYC 9755).", "HSE06 single points in our DFT code, with a search for lower electronic states, 2 runs (179 to 180 atoms): 246 to 420 s each on one H100."]}